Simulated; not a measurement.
{"step": "AlH(CH3)2Cl* + ScCl2* → AlH(CH3)Cl* + Sc(CH3)Cl2*", "face": "Al₃Sc(111)", "about": "Part of a network of reactions for the thermal atomic layer deposition of Al3Sc on itself. The slab was cut from the crystal at rev-vdW-DF2's lattice (a = 4.094 Å), and is 7.3 Å thick, with its lowest 50% of atoms held and Al and Sc outermost. In rev-vdW-DF2 it had the lowest surface energy of 9 endings of 5 low-index faces that aren't polar, each in its smallest cell, at chemical potentials midway between those of the film's equilibria with its two neighbouring solids. In rev-vdW-DF2's tests of this slab with Cl, CO and an adatom, a finer k-mesh than the energies' moved an energy of adsorption by up to 0.03 eV (2.3%), a wider cell (where the site was the same) by 0.04 eV (2.8%), and more held layers by 0.11 eV (7.6%), where the percentages are of those energies' mean size.", "method": "Plane-wave PAW DFT in our DFT code. rev-vdW-DF2 made the structures and vibrations, from starts that learned potentials proposed, and r²SCAN+rVV10, optB88-vdW and RPBE are single points on those structures. optB88-vdW is close kin to rev-vdW-DF2, so their agreement shows little, and RPBE has no dispersion, so it binds large fragments too weakly. A star marks what is adsorbed. Each fragment is alone in its cell on a clean face, where a film that grows is crowded and rough. Energies are electronic, with no zero-point energy unless they say so. The slab is Al48Sc16, with its lowest 32 atoms held, in a cell of 1.16 nm² by 25 Å, with a dipole correction. Its k-mesh is 2×2 shifted for structures and 3×3 shifted for energies, which are extrapolated from a Gaussian smearing of 0.2 eV. Each energy had a search for lower electronic states. rev-vdW-DF2's also tested for a magnet, and the other methods have spin only where it found one. Wavenumbers are with the slab held still, so by the reduced mass the stretch of a bond to one of its atoms is too low, by up to about half where that atom is much the lighter. Reactants and products are each at their lowest found, and apart, from runs that aren't among those timed here. Atoms count as bonded within 1.22 times the sum of their covalent radii plus 0.1 Å, and hollows of different stacking aren't told apart.", "search": "The learned potential PET-MAD began 18 scans and 40 guesses with the bonds half made, and refined the lowest, which it also tried at 24 other places. Another learned potential climbed from 32 copies of the lowest tops. DFT tried 1 of the lowest paths, and a lower one may exist. Moves between sites and conformers are taken to be faster than the step. One calculator jumped between all these structures, which is the likely cause of any warning on its trajectory's energy.", "known_errors": ["Against 15 barriers of small molecules on Ru, Rh, Ir and NiAl, derived from measurements (three are those of functionals that match molecular beams, one of them RPBE), the mean absolute error was 0.41 eV (46% of the mean size) in rev-vdW-DF2, 0.50 (55%) in r²SCAN+rVV10, 0.35 (39%) in optB88-vdW and 0.16 (18%) in RPBE. On average rev-vdW-DF2 put the 7 from the gas 0.56 eV (77%) too low, the 5 splittings on the surface 0.29 eV (31%) too low and the 3 recombinations 0.28 eV (22%) too high. In rev-vdW-DF2, 29 differences between them of over 0.2 eV (0.87 on average) were 58% off, and 86% had the right sign. So rev-vdW-DF2 missed our pass mark (0.2 eV and 25%, with differences under 50% off and 85% right in sign). RPBE met it. Trends between faces are barely tested. No measured case had a halogen, a precursor or a large ligand, or was on Mo or a silicide.", "In all 26 whole reactions that were checked against tabulated enthalpies (of metal halides, carbonyls and RuO₄), all four methods put the way from the gaseous precursor to the film too far uphill, by a mean 1.6 to 1.9 eV a molecule (47% to 57% of the mean size). Their spread doesn't show this error, and how it's shared among the steps is unknown.", "A random 162 steps were searched again on PET-MAD alone, about three times as hard and from another seed. In rev-vdW-DF2 its top was over 0.1 eV lower (about 14% of a typical barrier) in 24, and that much higher in 11. Only 10 of the lower ones were converged saddles that lead to the products, and those were at most 0.5 eV lower.", "As a test of the program alone, VASP made r²SCAN+rVV10 single points on the same structures for 1099 steps of smaller fragments without spin. Its barriers differed from our DFT code's by a mean 0.004 eV (0.6% of their mean size), and by at most 0.03."], "outcome": "The top is a saddle that was converged on DFT's forces, with a negative curvature along its mode. DFT relaxations from its two sides gave the structures before and after it. Those could stop at 0.05 eV/Å, so either may be a shelf and no true minimum. It's the highest point of a path of several stages, not all of which DFT followed.", "top_above_the_reactants_eV": {"rev-vdW-DF2": 0.36, "r²SCAN+rVV10": 0.39, "optB88-vdW": 0.4, "RPBE": 0.63, "range": "0.27 eV, 61% of their mean size (0.04 eV without RPBE)"}, "reaction_energy_eV": {"rev-vdW-DF2": -0.04, "r²SCAN+rVV10": -0.08, "optB88-vdW": -0.01, "RPBE": 0.03, "range": "0.11 eV, of values near zero (0.07 eV without RPBE)", "signs": "too near zero to tell"}, "rates": {"about": "By transition-state theory, at kT/h over the highest in free energy of the top and the two sides, with no tunnelling, diffusion or count of equivalent paths. Where two fragments meet, a constant is per site, and is to be multiplied by both coverages. The adsorbate's atoms vibrate harmonically on a rigid slab, with imaginary modes and those under 50 cm⁻¹ raised to that, which understates the entropy of what is loosely bound.", "°C": [200, 300, 400], "forward": {"rev-vdW-DF2_zero_point_change_to_the_top_eV": -0.01, "rev-vdW-DF2_prefactor_over_the_top_at_300_°C_per_s": "4.8e+11", "log10_rate_constant_per_s": {"rev-vdW-DF2": [8.0, 8.6, 9.1], "r²SCAN+rVV10": [7.6, 8.3, 8.8], "optB88-vdW": [7.6, 8.3, 8.8], "RPBE": [5.1, 6.2, 7.0], "range": [2.9, 2.4, 2.1], "range_without_RPBE": [0.4, 0.3, 0.3]}}, "backward": {"rev-vdW-DF2_zero_point_change_to_the_top_eV": 0.03, "rev-vdW-DF2_prefactor_over_the_top_at_300_°C_per_s": "9.8e+11", "log10_rate_constant_per_s": {"rev-vdW-DF2": [7.5, 8.3, 8.9], "r²SCAN+rVV10": [6.7, 7.6, 8.3], "optB88-vdW": [7.4, 8.2, 8.7], "RPBE": [5.4, 6.5, 7.3], "range": [2.1, 1.8, 1.6], "range_without_RPBE": [0.8, 0.7, 0.6]}}}, "in_rev-vdW-DF2": {"apart": {"AlH(CH3)2Cl*": "Al to 1 Sc; Cl to 1 Sc; H to 1 Al and 1 Sc", "ScCl2*": "Sc to 3 Al and 2 Sc; Cl to 1 Sc (×2)", "AlH(CH3)Cl*": "Al to 2 Al and 1 Sc; Cl to 1 Sc; H to 1 Al", "Sc(CH3)Cl2*": "Sc to 3 Al and 1 Sc; C to 1 Sc; Cl to 1 Sc (×2)"}, "along_the_path": {"before": {"eV_against_the_top_on_the_structures_mesh": -0.68, "parting_Al1–C2_Å": 2.01, "forming_C2–Sc12_Å": 2.65, "bonded": "H to 1 Sc; Sc to 3 Al; Cl to 1 Sc (×2)"}, "top": {"eV_against_the_top_on_the_structures_mesh": 0.0, "parting_Al1–C2_Å": 2.91, "forming_C2–Sc12_Å": 2.32, "bonded": "Al to 2 Al and 1 Sc; H to 1 Sc; Sc to 3 Al and 1 Sc; Cl to 1 Al and 1 Sc; Cl to 1 Sc"}, "after": {"eV_against_the_top_on_the_structures_mesh": -0.25, "parting_Al1–C2_Å": 3.17, "forming_C2–Sc12_Å": 2.75, "bonded": "Al to 2 Al and 1 Sc; C to 1 Al and 1 Sc; H to 1 Sc (×2); Sc to 3 Al and 2 Sc; Cl to 1 Al and 1 Sc; Cl to 1 Sc"}}, "at_the_top": {"bonds_to_the_slab_Å": {"Al1–Sc(s)": [2.85], "Al1–Al(s)": [2.93, 3.13], "H11–Sc(s)": [1.97], "Sc12–Al(s)": [2.79, 2.94, 3.1], "Sc12–Sc(s)": [3.61], "Cl13–Al(s)": [2.51], "Cl13–Sc(s)": [2.68], "Cl14–Sc(s)": [2.56]}, "own_bonds_Å": {"Al1–C6": 1.97, "Al1–Cl10": 2.34, "Al1–H11": 1.69, "Al1–Sc12": 3.21, "C2–Sc12": 2.32, "Cl10–Sc12": 2.48, "Sc12–Cl13": 2.72, "Sc12–Cl14": 2.56}, "bader_charge_e": -1.01, "bader_charges_e": {"Al1": 1.75, "C2": -0.51, "C6": -0.71, "Cl10": -0.78, "Sc12": 1.61, "Cl13": -0.8, "Cl14": -0.73}, "work_function_eV": {"clean": 4.43, "with_it": 4.67}, "d_band_centre_of_the_bonded_atoms_when_clean_eV": 1.95, "largest_move_of_a_slab_atom_Å": 0.47, "wavenumbers_cm-1": "70i 50 65 67 78 89 104 109 124 133 140 155 166 173 189 205 236 242 254 272 326 375 440 525 540 613 655 667 1138 1162 1177 1338 1380 1398 1401 1497 2813 2879 2926 2984 2997 3007", "structure_Å": "Al1 0.00 0.00 2.37; C2 1.61 -2.38 2.87; H3 1.64 -3.38 2.41; H4 2.21 -2.46 3.81; H5 0.56 -2.26 3.21; C6 -1.37 -0.68 3.61; H7 -1.75 -1.68 3.33; H8 -0.98 -0.75 4.64; H9 -2.22 0.01 3.60; Cl10 1.81 0.73 3.66; H11 -0.30 1.55 1.78; Sc12 3.12 -0.76 2.17; Cl13 4.45 -3.13 2.03; Cl14 5.37 0.40 2.53; Sc(s) -0.18 1.29 -0.17; Al(s) -1.66 -1.20 -0.01; Al(s) 1.21 -1.18 -0.03; Sc(s) 2.75 -3.64 0.02; Al(s) 2.68 1.34 -0.07; Al(s) 4.04 -1.11 -0.44; Al(s) 5.71 -3.75 -0.05; Sc(s) 5.56 1.22 0.11"}}, "run_times": ["a search for a fragment's poses with the learned potential PET-MAD (75 atoms): 581 s on 16 vCPUs (AMD EPYC).", "a search for a step's saddles with the learned potential PET-MAD (78 atoms): 2,955 s on 16 vCPUs (AMD EPYC).", "rev-vdW-DF2 search for a saddle and its ends in our DFT code, with the learned potential PET-MAD choosing the steps, 2 runs (78 atoms): 156 to 2,482 s each on 16 vCPUs (AMD EPYC).", "rev-vdW-DF2 relaxation of a slab in our DFT code (64 atoms): 17 s on 16 vCPUs (AMD EPYC).", "rev-vdW-DF2 single point on a slab in our DFT code, with a search for lower electronic states, 3 runs (64 to 78 atoms): 14 to 239 s each on 16 vCPUs (AMD EPYC).", "r²SCAN+rVV10 single point on a slab in our DFT code, with a search for lower electronic states, 2 runs (64 to 78 atoms): 59 to 128 s each on 16 vCPUs (AMD EPYC).", "optB88-vdW single point on a slab in our DFT code, with a search for lower electronic states, 2 runs (64 to 78 atoms): 23 to 72 s each on 16 vCPUs (AMD EPYC).", "RPBE single point on a slab in our DFT code, with a search for lower electronic states, 2 runs (64 to 78 atoms): 12 to 27 s each on 16 vCPUs (AMD EPYC, Intel Xeon).", "searches for saddles and their ends with a learned potential, and not DFT (78 atoms): 30 s on one shared H100.", "rev-vdW-DF2 force constants of an adsorbate by finite differences in our DFT code, 3 runs (78 atoms): 312 to 430 s each on 16 vCPUs (AMD EPYC)."]}